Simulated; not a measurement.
{"formula": "YRh2Si4", "space_group": "Pnma", "property": "relaxed structure and formation energy", "method": {"name": "r²SCAN", "program": "dft", "known_error": "On alloys and other crystals with few anions or none in our tests, it missed measured formation enthalpies by 0.05 eV per atom and volumes by 1.5% on average. Its competing phases and elements may have used any of our builds. Put on one zero, their energies agreed within 0.13 meV per atom in nine of ten, but about one magnetic run in fifty ended in another state."}, "notes": ["A learned potential took the relaxation's first steps, and DFT finished it. No distortion of lower symmetry was looked for, except any that an order of spins or orbitals brings, so the crystal may be unstable against one.", "The hull is built from a list of measured and predicted phases of these elements, in the same method. Most of those were relaxed by a learned potential and then loosely by DFT, which in a few left the potential's cell as it was.", "In our tests the cohesive energies of 22 transition metals missed by 0.4 eV per atom on average, and a compound carries its elements' errors in proportion.", "The states at the Fermi level are averaged over about 0.1 eV.", "A label such as Rh1 counts that element's sites, in the structure's order.", "The formation energy is relative to hcp Y (ferromagnetic in r²SCAN, unlike the real metal; the moments lower that metal by about 40 meV per Y atom), fcc Rh and diamond Si.", "Our list of phases has no other structure of this formula, so none was compared."], "values": {"formation_energy_eV_per_atom": -0.775, "energy_above_hull_meV_per_atom": 82, "cohesive_energy_eV_per_atom": 5.58, "band_gap_eV": 0.0, "states_at_fermi_level_per_eV_per_atom": 0.18, "unenhanced_sommerfeld_coefficient_mJ_per_K2_per_mol_of_atoms": 0.41, "density_g_per_cm3": 6.23, "volume_Å3_per_atom": 15.51, "magnetic_order": "none", "dimensions_of_bonding": 3, "is_polar": false, "nearest_neighbours_Å": {"Rh–Si": 2.43, "Y–Si": 2.86}, "neighbours": {"Y": "10 Si at 2.86 to 3.23 Å and 6 Rh (4 at 3.18 and 2 at 3.28 Å) [1 more Si at 3.66 Å]", "Rh1 and Rh2": "7 Si at 2.43 to 2.60 Å and 3 Y at 3.18 to 3.28 Å", "Si1": "4 Rh (1 at 2.43, 1 at 2.46 and 2 at 2.51 Å), 5 Si (1 at 2.63, 2 at 2.96 and 2 at 3.00 Å) and 1 Y at 3.23 Å [1 more Y at 3.66 Å]", "Si2 and Si4": "3 Rh at 2.43 to 2.48 Å, 4 Si at 2.60 to 2.97 Å and 3 Y at 2.86 to 3.06 Å", "Si3": "4 Rh (3 at 2.48 and 1 at 2.60 Å), 5 Si (1 at 2.60, 2 at 2.96 and 2 at 2.97 Å) and 3 Y (2 at 2.97 and 1 at 3.15 Å)"}, "shortest_distances_of_other_pairs_Å": {"Rh–Rh": 3.93}, "lowest_mixture_of_other_formulas": [{"formula": "Y2Rh3Si5", "space_group": "C2/c", "share_of_atoms": 0.714, "formation_energy_eV_per_atom": -1.026, "structure_is_from": "the Materials Project"}, {"formula": "Rh3Si4", "space_group": "Pnma", "share_of_atoms": 0.167, "formation_energy_eV_per_atom": -0.739, "structure_is_from": "the Materials Project"}, {"formula": "Si", "share_of_atoms": 0.119}], "energy_above_that_mixture_meV_per_atom": 82}, "structure": {"cell": {"a": 16.489, "b": 4.113, "c": 6.402}, "sites": [["Y", "4c", 0.1412, 0.25, 0.0029], ["Rh", "4c", 0.2119, 0.25, 0.4822], ["Rh", "4c", 0.4673, 0.25, 0.2474], ["Si", "4c", 0.0646, 0.25, 0.5387], ["Si", "4c", 0.3052, 0.25, 0.7803], ["Si", "4c", 0.3189, 0.25, 0.1842], ["Si", "4c", 0.4681, 0.25, 0.635]], "relaxed_in": "r²SCAN", "before_relaxation": {"source": "a calculated one from the Alexandria database", "space_group": "Pnma", "cell": {"a": 16.556, "b": 4.163, "c": 6.381}, "sites": [["Y", "4c", 0.1413, 0.25, 0.0037], ["Rh", "4c", 0.2125, 0.25, 0.4848], ["Rh", "4c", 0.4671, 0.25, 0.2476], ["Si", "4c", 0.0653, 0.25, 0.5376], ["Si", "4c", 0.3079, 0.25, 0.7841], ["Si", "4c", 0.3183, 0.25, 0.1879], ["Si", "4c", 0.4671, 0.25, 0.6388]]}}, "notes_on_the_results": {"notes": ["No lower state came from starting with parallel spins."]}, "run_times": {"relaxation_and_ground_state": ["The learned potential PET-MAD, first guess at the structure, which DFT may not use (28 atoms): 13 s on 4 vCPUs (AMD EPYC).", "r²SCAN single point (28 atoms, 24 k-points, spin-polarised): 20 s on 4 vCPUs (Intel Xeon).", "r²SCAN single point, 4 runs (28 atoms): from 15 s (84 k-points, light settings) to 32 s (84 k-points, spin-polarised, light settings) on 16 vCPUs (Intel Xeon), summing to 89 s.", "r²SCAN relaxation (28 atoms, 100 k-points, 6 steps): 26 s on 16 vCPUs (Intel Xeon).", "r²SCAN single point with band energies (28 atoms, 100 k-points, bands at 120 k-points): 37 s on 16 vCPUs (Intel Xeon).", "Together these used 43 vCPU-minutes."]}}